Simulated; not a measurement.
{"formula": "CaPt2O4", "space_group": "P4_2/mmc", "property": "plasma frequency and Fermi velocity", "method": {"name": "r²SCAN", "program": "The DFT code and BoltzTraP2 26.3.1", "known_error": "In our tests on 28 metals, its plasma frequencies missed the measured ones by 13% in the median and were mostly too high, most of all in the magnets Fe and FeSn, at 1.7 and 2.6 times the measured."}, "notes": ["BoltzTraP2 interpolated the bands from 13192 irreducible k-points. The sums over the Fermi surface are at 300 K, without spin–orbit coupling. The plasma frequency is Drude's, unscreened. All electrons are taken to have one mean free path λ, which isn't calculated. Correlations that make electrons heavier are left out.", "These are the figures of the magnetic order that is given, and can change much with that order.", "The remaining notes are on the crystal's structure and ground state.", "Without a U, r²SCAN can turn an insulating oxide or halide with moments into a metal.", "r²SCAN can give a metal moments that are too large, or that the real one lacks, and can choose the wrong order."], "caution": "The crystal's structure or ground state is in some doubt; see the notes after the results.", "structure": {"cell": {"a": 5.708, "c": 5.669}, "sites": [["Ca", "2c", 0, 0.5, 0], ["Pt", "4j", 0.2414, 0, 0], ["O", "8n", 0.2426, 0.2426, 0.25]], "relaxed_in": "r²SCAN", "starting_structure": "a calculated one from the Materials Project"}, "values": {"plasma_frequency_eV": 2.96, "rms_fermi_velocity_1e5_m_per_s": 2.57, "resistivity_times_mean_free_path_1e-16_ohm_m2": 18.8, "lowest_plasma_frequency_eV": 2.38, "highest_plasma_frequency_eV": 3.22, "resistivity_times_mean_free_path_along_best_axis_1e-16_ohm_m2": 18.1, "resistivity_times_mean_free_path_along_worst_axis_1e-16_ohm_m2": 19.1, "spin_polarisation_of_current_percent": -9}, "ground_state": {"method": "r²SCAN", "program": "dft", "energy_above_hull_meV_per_atom": 119, "magnetic_order": "ferromagnetic", "kind_of_order_is_decided_in_this_method": false}, "notes_on_the_results": {"notes": ["The plasma frequency is 3.22 eV in the ab plane and 2.38 along c, with a root mean square of 2.96.", "The resistivity times λ is 19.1 × 10⁻¹⁶ Ω m² in the ab plane and 18.1 along c, with a harmonic mean of 18.8.", "The mean plasma frequency is 2.00 eV for the majority spin and 2.19 eV for the minority spin, which add in squares. In these sums the two spins have 0.22 and 0.45 states per eV and atom, with root-mean-square velocities of 3.00 and 2.33 × 10⁵ m/s. With one relaxation time, the current's spin polarisation is 9%, in favour of the minority spin.", "The remaining notes are on the crystal's structure and ground state.", "The magnetic order is undecided, since the lowest states are too close to rank with confidence.", "The moments vanish in a run with spin–orbit coupling, so the magnetic order that is given may exist only without it."]}, "run_times": {"this_property": ["r²SCAN single point with band energies, 41 runs (14 atoms, 432 k-points, spin-polarised): from 17 s (bands at 115 k-points) to 57 s (bands at 683 k-points) on 16 vCPUs (AMD EPYC), summing to 22 min.", "BoltzTraP2, band interpolation and Boltzmann transport, 5 runs (14 atoms): from 9 s (13 bands, 50 irreducible k-points) to 40 s (14 bands, 1,794 irreducible k-points) on 4 vCPUs (AMD EPYC), summing to 86 s.", "BoltzTraP2, band interpolation and Boltzmann transport, 2 runs (14 atoms, 14 bands): 2.5 min (4,777 irreducible k-points) and 20 min (13,192 irreducible k-points) on 32 vCPUs (AMD EPYC).", "Together these used 18 vCPU-hours."]}}